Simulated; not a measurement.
{"formula": "EuIn2As2", "space_group": "P6_3/mmc", "property": "relaxed structure and ground state", "method": {"name": "LDA", "program": "dft", "in_general": "The crystal is relaxed with density functional theory in a plane-wave PAW code, using LDA, the local density approximation, with spin. DFT starts from a learned potential's guess (PET-MAD or PET-OMat) where that lies near the starting structure, and from the starting structure too where the guess goes far. A few collinear magnetic orders are tried wherever a moment survives, and the relaxation keeps the starting symmetry unless such an order lowers it. All this is at 0 K, for perfectly ordered crystals, without zero-point energy, spin–orbit coupling, a Hubbard U or long-range dispersion forces.", "caveats": ["Its PAW files were made for PBE, and in tests two programs' LDA formation energies typically differed by 0.01 eV per atom, and by 0.02 in oxides."]}, "caution": "Some of these results are doubtful; see the notes after them.", "structure": {"cell": {"a": 4.171, "c": 17.204}, "sites": [["Eu", "2a", 0, 0, 0], ["In", "4f", "1/3", "2/3", 0.1703], ["As", "4f", "1/3", "2/3", 0.6026]], "relaxed_in": "LDA", "starting_structure": "a measured one from the Crystallography Open Database", "before_relaxation": {"space_group": "P6_3/mmc", "cell": {"a": 4.207, "c": 17.889}, "sites": [["Eu", "2a", 0, 0, 0], ["In", "4f", "1/3", "2/3", 0.1727], ["As", "4f", "1/3", "2/3", 0.6075]]}}, "values": {"volume_Å3_per_atom": 25.92, "density_g_per_cm3": 6.81, "formation_energy_eV_per_atom": -0.641, "band_gap_eV": 0.0, "magnetic_order": "ferromagnetic", "net_spin_moment_μB_per_formula_unit": 7.0, "largest_atomic_spin_moment_μB": 6.75}, "measured": ["Measured at 90 K: a = 4.207 Å and c = 17.889 Å (Goforth et al., Inorganic Chemistry, 2008; COD 4306483). The relaxed volume is 5.5% smaller. In the measured cell, the relaxed fractional coordinates put every atom within 0.09 Å of its measured place."], "notes_on_the_results": {"notes": ["Relaxed EuIn₂As₂: space group P6_3/mmc, 10 atoms in the primitive cell, 25.92 Å³ per atom, 6.81 g/cm³", "Neighbours: Eu has 6 As at 2.99 Å [EuAs₆ octahedron]. In has 3 As at 2.67 Å and 1 In at 2.74 Å [InAs₃, with angles of 102°]. As has 3 In at 2.67 Å and 3 Eu at 2.99 Å. The shortest Eu–In distance is 3.79 Å.", "Formation energy: −0.641 eV per atom, from bcc Eu (space group Im-3m, antiferromagnetic in LDA), tetragonal In (space group I4/mmm) and grey As (space group R-3m).", "Magnetism: undecided, since the lowest states are too close to rank with confidence. One has opposed spins and no net moment, and the results here are for another, which is ferromagnetic, with a net moment of 7.00 μB per formula unit (μ₀M = 0.629 T). The moments within atomic spheres, whose radii are about 0.4 of each atom's shortest bond and so grow with it, are Eu 6.75 μB.", "This is the lowest state found from eight collinear starts. On the structure relaxed from parallel spins, rougher runs with fewer k-points give the states these energies in meV per Eu, by the share of Eu–Eu pairs that are opposed: parallel, 0; none at 4.17 Å and half at 8.60 Å, +2.0; none at 4.17 Å and all at 8.60 Å, +3.1; 1/3 at 4.17 Å and none at 8.60 Å, +10.0. With the full k-points, and relaxed only where that promised a gain, the best other state of short period lies 2.7 meV per Eu higher. An order that turns over less often, as with two layers up and two down, or unevenly, as with one spin in four, lies closer to parallel spins, at +1.7 meV per Eu with the full k-points, but isn't counted as the best other state. The list leaves out further states, from +14.3 up.", "Band gap (LDA): none, as the valence and conduction bands overlap, by at least 0.52 eV. The density of states at the Fermi level, averaged over about 0.1 eV, is 0.10 per eV per atom. Its spin polarisation is 93%, in favour of the majority spin. But LDA puts europium's filled 4f states too high, which often closes a gap, and makes what is said of the two spins unreliable. The electrons here nearly fill whole bands, so the real crystal may well be a semiconductor."], "on_the_method": {"caveats": ["The density of states at the Fermi level, averaged over about 0.1 eV, is 0.10 per eV per atom. Its spin polarisation is 93%, in favour of the majority spin. But LDA puts europium's filled 4f states too high, which often closes a gap, and makes what is said of the two spins unreliable."]}}, "run_times": {"this_calculation": ["LDA single point, 8 runs (spin-polarised): from 19 s (10 atoms, 72 k-points) to 1.9 min (10 atoms, 576 k-points) on 4 vCPUs (Intel Xeon), summing to 7.3 min.", "LDA single point, 7 runs (spin-polarised): from 11 s (10 atoms, 576 k-points) to 2.1 min (40 atoms, 72 k-points, light settings) on 16 vCPUs, summing to 6.1 min.", "LDA relaxation (10 atoms, 243 k-points, spin-polarised, 7 steps): 10 s on 16 vCPUs (AMD EPYC).", "LDA single point with band energies, 2 runs (10 atoms, 576 k-points, spin-polarised): 16 s (bands at 96 k-points) and 59 s (bands at 245 k-points) on 16 vCPUs.", "LDA single point with band energies, 2 runs (10 atoms, 576 k-points, spin-polarised): 94 s (bands at 8 k-points) and 1.7 min (bands at 11 k-points) on 4 vCPUs (Intel Xeon).", "Together these used 2.7 vCPU-hours."]}}